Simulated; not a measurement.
{"formula": "ZrW2O8", "space_group": "C2/m", "property": "spin–orbit splittings at the band edges", "method": {"name": "r²SCAN with spin–orbit coupling", "program": "dft", "known_error": "In our tests on 11 semiconductors with no atom heavier than tellurium, r²SCAN's split-off energies were typically 5% under the measured ones (in Carrier and Wei, arXiv:cond-mat/0403409), while its gaps are usually too narrow, and its spin splittings have had only one test against measurement (Sakano et al., arXiv:1205.3005)."}, "notes": ["The bands, and so the gap, were made self-consistent with spin–orbit coupling, with no atom moved.", "The crystal has an inversion, which with time reversal keeps every level twofold, so no band's spins are split.", "Coordinates of k are in the reciprocal axes of the conventional cell.", "The remaining notes are on the crystal's structure and ground state.", "In a wide-gap oxide of Ti, V, Nb, Ta, Mo or W, the gap in r²SCAN+rVV10 is typically 0 to 15% below the measured edge of absorption, by our tests."], "caution": "The crystal's structure or ground state is in some doubt; see the notes after the results.", "structure": {"cell": {"a": 9.523, "b": 6.073, "c": 5.46, "beta": 95.55}, "sites": [["Zr", "2a", 0, 0, 0], ["W", "4i", 0.3552, 0, 0.3163], ["O", "4i", 0.1661, 0, 0.2845], ["O", "4i", 0.3981, 0, 0.6372], ["O", "8j", 0.1081, 0.2425, 0.8289]], "relaxed_in": "r²SCAN+rVV10", "starting_structure": "a guess, made by putting other elements into another crystal's structure, and relaxing or resizing it with learned potentials"}, "values": {"r²SCAN_gap_without_the_coupling_eV": 3.78, "r²SCAN_gap_with_the_coupling_eV": 3.76, "valence_top_at": "near k = (0, 0.22, 0)", "conduction_bottom_at": "zone-boundary point k = (0, 0, 0.5)", "valence_spin_splitting_meV": 0, "valence_spin_splitting_coefficient_α_eV_Å": 0, "conduction_spin_splitting_meV": 0, "conduction_spin_splitting_coefficient_α_eV_Å": 0}, "measured": ["Measured on ZrW2O8 (P213): band gap 4.0 eV (powder).", "Measured on Zr(WO4)2 (P213): optical gap 4.0 eV (at an unstated temperature)."], "ground_state": {"method": "r²SCAN+rVV10", "program": "dft", "energy_above_hull_meV_per_atom": 63, "magnetic_order": "none"}, "notes_on_the_results": {"notes": ["Without the coupling, neither edge is a threefold level that lies clear of the other bands, so no split-off energy is given.", "The remaining notes are on the crystal's structure and ground state.", "The crystal's relaxation moved far from the starting structure.", "The crystal's strongest bonds, judged by their lengths, formed layers before its relaxation, and now form a three-dimensional network."]}, "run_times": {"this_property": ["r²SCAN single point, 2 runs (11 atoms): 10 s (64 k-points) and 17 s (240 k-points) on 4 vCPUs (AMD EPYC).", "r²SCAN single point with band energies (11 atoms, 64 k-points, bands at 123 k-points): 7 s on 16 vCPUs (AMD EPYC).", "r²SCAN single point with band energies (11 atoms, 64 k-points, bands at 19 k-points): 11 s on 4 vCPUs (AMD EPYC).", "r²SCAN+SOC single point with band energies (11 atoms, 64 k-points, with a search for the band edges over many further k-points): 12 s on 16 vCPUs (AMD EPYC).", "Together these used 7.6 vCPU-minutes."]}}